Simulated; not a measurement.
{"material": "amorphous Si₅₈Zn₂₇La₁₅ oxide", "nominal_atomic_percent": {"La": 5.65, "O": 62.34, "Si": 21.85, "Zn": 10.17}, "how_its_cells_were_made": "The learned potential PET-MAD-S 1.6 cooled 6 melts of about 100 atoms (starting temperature 3700 to 4000 K) at 80 to 88 K/ps, with its pressure corrected to DFT's, to 45% of their starting temperature, and then to 300 K in a few ps. VASP, in r²SCAN+rVV10 without spin, then relaxed each glass's atoms and volume at 0 K. Springs kept the hot anions from pairing. So fast a quench leaves more disorder than a real glass has, and the composition may really crystallise or unmix.", "cells": 6, "density": {"method": "The volume that VASP's r²SCAN+rVV10 gave after the learned potential's quench.", "known_error": "It was 4% from the measured density (root mean square) in 45 oxide glasses and dense films.", "g_per_cm3": 3.77}, "thermal_conductivity": {"method": "Calculated by the harmonic theory of Allen and Feldman, in r²SCAN+rVV10 without spin, by our plane-wave PAW DFT code. That relaxed each cell's atoms again at its volume, to 0.003 eV/Å, and found its force constants by perturbation theory, at 500 eV and Γ. They were interpolated to 4×4×4 wavevectors, with the long-ranged forces of the Born charges. A mode's diffusivity sums its couplings to the others by the heat flux, and we gave that sum's delta function a Gaussian's standard deviation of 1.2 to 1.4 meV, which is four spacings of the lower half of the modes. The modes have Bose–Einstein statistics, and the structure is frozen at every temperature. Anharmonicity, the long free paths of sound waves, any electrons' heat and a film's interfaces are left out.", "known_error": "It usually reads low, and it failed its check on films. For about 55 bulk oxide glasses at room temperature, it gave a median 0.8 of the measured value, and 0.65 to 1.1 for eight in ten. About a quarter of those were measured as diffusivities, which we multiplied by our own heat capacities. For 19 oxide and nitride films the median was 0.8 too, but that range was 0.5 to 1.6, and it predicted the changes between one laboratory's films no better than assuming none. In–Zn and In–Ga–Zn oxides read 0.45 to 0.75, and no oxide of Hf or Zr could be checked. Other temperatures are nearly unchecked, and the cold values can be much lower still, as Si₃N₄'s was at 100 K.", "numerical_tests": "In tests on three to fourteen oxide cells each, other k-points, a higher cutoff or HSE06 moved the value at 300 K by under 2%. Twice the atoms moved Al₂O₃'s by 2%, and SiO₂'s by −1 ± 8%. VASP's force constants, with our own sum, agreed within 3% in two cells.", "cautions": ["Some of these results are doubtful; see the notes after them."], "at_300_k_w_per_m_k": 0.637, "its_standard_error_over_the_cells": 0.03, "by_cell_at_300_k_w_per_m_k": {"1": 0.66, "2": 0.676, "3": 0.668, "4": 0.563, "5": 0.704, "6": 0.553}, "thermal_diffusivity_at_300_k_mm2_per_s": 0.31, "by_temperature_w_per_m_k": {"100 K": 0.363, "150 K": 0.471, "200 K": 0.544, "250 K": 0.597, "300 K": 0.637, "400 K": 0.693, "500 K": 0.729, "600 K": 0.753}, "notes_on_the_results": {"cautions": ["In cell 5, some interpolated modes away from Γ are imaginary, and are left out."]}}, "minimum_thermal_conductivity": {"method": "Cahill and Pohl's formula, for comparison, with the speeds of sound from Voigt's averages of VASP's r²SCAN+rVV10 elastic constants. For those a learned potential proposed how the ions follow a strain.", "known_error": "For about 75 oxides and nitrides, the value at 300 K was a median 1.0 times the measured one, and 0.7 to 1.6 for eight in ten. Such cells' Young's moduli average about a fifth under the measured ones, so the speeds are probably a tenth low.", "longitudinal_and_transverse_speeds_km_per_s": [5.1, 2.82], "at_300_k_w_per_m_k": 0.94, "at_high_temperature_w_per_m_k": 1.1}, "thermodynamics": {"method": "Our harmonic sums over the same r²SCAN+rVV10 modes of our DFT code, at constant volume.", "known_error": "They weren't checked against measurements. They leave out anharmonicity, expansion, the glass transition and the configurational entropy.", "heat_capacity_j_per_g_k": {"100 K": 0.231, "150 K": 0.337, "200 K": 0.421, "250 K": 0.489, "300 K": 0.544, "400 K": 0.625, "500 K": 0.677, "600 K": 0.712}, "vibrational_entropy_at_300_k_j_per_k_and_mole_of_atoms": 17.8, "zero_point_energy_mev_per_atom": 87.2}, "vibrations": {"method": "Our sums over the same harmonic r²SCAN+rVV10 modes and Allen–Feldman diffusivities of our DFT code, with the cells pooled. A participation ratio is 1 where all atoms share a mode's energy equally.", "known_error": "They weren't checked against measurements. In four cells of various glasses, VASP's wavenumbers agreed within about 5 cm⁻¹ (root mean square). So small a cell describes the lowest band poorly, and overstates a localised mode's participation ratio.", "columns": ["per cent of the modes", "their mean diffusivity in mm²/s", "per cent of the conductivity at 300 K", "their mean participation ratio at Γ", "per cent of the infrared intensity at Γ, by the Born charges of every cell"], "by_wavenumber_per_cm": {"0 to 100": [9.4, 0.572, 25.7, 0.23, 0.8], "100 to 200": [16.8, 0.401, 31.3, 0.36, 4.0], "200 to 300": [12.9, 0.276, 15.5, 0.4, 5.1], "300 to 400": [11.7, 0.23, 10.4, 0.4, 4.8], "400 to 500": [11.6, 0.209, 8.1, 0.38, 9.8], "500 to 600": [8.1, 0.17, 3.9, 0.28, 7.1], "600 to 700": [4.0, 0.103, 0.9, 0.21, 3.7], "700 to 800": [4.2, 0.118, 0.9, 0.19, 4.8], "800 to 900": [4.0, 0.072, 0.4, 0.1, 10.1], "900 to 1000": [7.4, 0.151, 1.2, 0.16, 21.9], "1000 to 1100": [7.0, 0.224, 1.3, 0.17, 21.0], "1100 to 1200": [2.7, 0.221, 0.4, 0.09, 6.4], "1200 to 1300": [0.2, 0.11, 0.0, 0.03, 0.6]}}, "dielectric_response": {"method": "Perturbation theory in r²SCAN+rVV10 by our DFT code, on a shifted 2×2×2 mesh, with the ions' part from the harmonic modes at Γ. One soft mode can dominate that part in a cell, so these are medians over every cell.", "known_error": "These weren't themselves checked against measurements. In 356 oxide cells both constants were a median 2% above those of a method in VASP, whose static constant erred by about 25% against measured oxides. That one was 1.6 to 1.8 times too high for five of nine films with much La or Zr, and only 0.4 to 0.6 of the four highest measured constants, those of Nb₂O₅, SrTa₂O₆, LaLuO₃ and a bismuth borate.", "electronic_dielectric_constant": 2.85, "static_dielectric_constant": 8.72, "mean_born_charges_e": {"La": 3.95, "O": -1.82, "Si": 3.23, "Zn": 2.08}}, "run_times": ["r²SCAN+rVV10 relaxation, perturbation theory with a field and Allen–Feldman sums in our DFT code, 6 runs (96 to 103 atoms): 419 to 520 s each on 16 vCPUs (AMD EPYC)."]}